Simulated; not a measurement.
{"material": "amorphous SiO₂/largely crystalline HfO₂ with an oxide layer of 75% Sn and 25% Mg", "family": "dipole layers between amorphous silica and largely crystalline hafnia", "design": {"dopant": "Sn", "codopant": "Mg", "share": 25}, "added_cations_1e14_per_cm2": {"Mg": 1.81, "Sn": 5.44}, "method": "Learned potentials made this structure. NEP89 quenched the two films, and PET-MAD relaxed them, and then, with every mass set to 25 u, melted the middle of the stack at 5000 K, held it at 3200 K for 4.5 ps, cooled it to 1400 K in 9 ps and then to 100 K, and relaxed it. r²SCAN at 500 eV (PAW, Γ point, dipole correction) then relaxed it for up to 12 steps, towards 0.12 eV/Å. Atoms tagged 0 stayed where the potentials put them, and those tagged 2 moved as one body. The undoped stacks' and crystalline oxides' values were calculated beforehand in the DFT code, with the same PAW files. A threshold shift is the vacuum step of a blank, which is the same stack with a layer of HfO₂, less this stack's.", "check_against_measurements": "This method missed its check: for six elements, differences between mean shifts were 0.32 V off, where 0.25 was allowed and predicting no change gives 0.44. That supports a large change's direction, and not its size. The other quantities are unchecked. No measured shift was compared for Sn.", "limits": "There is no silicon channel, gate metal or fixed charge, and the layer was put at the interface by hand. The potentials have no explicit long-range electrostatics. PET-MAD's energies favour large dipoles more than r²SCAN's do, so it probably exaggerates differences between layers. The slab's free faces can set its gap. The melt's height is fixed by an assumed volume for each oxide, which the added thickness mostly repeats.", "note": "This is one small glass. Its step scatters from glass to glass by 0.6 to 1.2 V, depending on the layer, so only the mean of many is a prediction. A state's shares are as the DFT code divides it among the atoms, and another division would give other shares.", "zero_of_the_shifts": "The blank only adds HfO₂ to HfO₂, which should shift nothing, yet its vacuum step lies 0.26 ± 0.05 V from that of the stack with no layer, for an unknown cause. So the zero of these shifts is unsure by about that much, and those from the blank were mostly more negative than the measured ones. This layer's mean shift is negative from the blank and positive from the stack with no layer, so the calculation doesn't show which way it moves a threshold.", "threshold_shift_of_all_cells_V": {"mean": -0.098, "standard_error": 0.077, "cells": 116, "mean_from_the_stack_with_no_layer": 0.179}, "r2SCAN": {"vacuum_step_hafnia_less_silica_eV": -2.958, "slab_gap_eV": 1.983, "highest_filled_state_shares": {"O": 0.94, "Si": 0.04, "Hf": 0.0, "Sn": 0.0, "Mg": 0.01}, "lowest_empty_state_shares": {"O": 0.57, "Si": 0.03, "Hf": 0.05, "Sn": 0.34, "Mg": 0.01}, "threshold_shift_V": 1.335, "largest_force_left_eV_per_angstrom": 0.113, "dopants": {"Mg": {"effective_coordination_number": 4.12, "oxygen_bond_angstrom": 2.001, "share_of_its_oxygens_on_Si": 0.56, "share_of_its_oxygens_on_Hf": 0.44}, "Sn": {"effective_coordination_number": 4.86, "oxygen_bond_angstrom": 2.023, "share_of_its_oxygens_on_Si": 0.5, "share_of_its_oxygens_on_Hf": 0.5}}, "Si_O_Si_bridges": 39, "oxygens_on_one_Si": 18, "O_O_bonds": 0}, "structure_from_the_learned_potentials": {"cell_angstrom": [10.5, 10.5, 29.0], "elements": "O Si O Si O O O Si Si Si Si O O O O O O O Si O O O O O O O O Si Si O O O Si Si Si Si O O O O O Si O Si Si O O Si O O O Si Si Si O O Si O O O O O O O O O O Si Si O O Si O O O O Hf O Hf O Hf O O O O O O O Hf O O O O Hf O Hf Hf Hf Hf Hf O O O O O O O O Hf Hf O O O O O O O O Hf Hf O O Hf O Hf O O Hf O Hf O Hf O O Hf O Hf O Hf Hf O Hf O O Sn O O O O O O O Mg O Sn Sn Sn O O O O Mg O O Sn Sn", "tags": "1110001101110111100011001101110100101100111100011110000000010000010000011221121111111212211212212211222212111121112221121222222221121121221211221111111111111111111111", "positions_angstrom": [[8.149, 6.316, 12.269], [3.7, 2.074, 11.999], [6.783, 2.431, 10.093], [8.991, 2.382, 6.411], [5.299, 9.043, 7.31], [9.316, 6.219, 5.325], [7.786, 8.421, 18.012], [5.014, 2.616, 15.912], [4.609, 7.704, 7.893], [0.513, 4.989, 10.558], [6.6, 2.498, 11.692], [10.088, 9.869, 12.153], [9.418, 9.768, 7.672], [6.56, 3.337, 15.898], [6.917, 5.58, 9.676], [10.069, 4.308, 11.89], [4.235, 5.133, 9.756], [3.86, 3.095, 8.198], [1.38, 1.75, 6.77], [6.755, 5.609, 5.317], [2.62, 2.923, 12.859], [4.89, 7.581, 9.468], [10.026, 8.776, 5.324], [5.055, 3.831, 6.058], [8.681, 4.76, 14.301], [1.741, 10.256, 10.355], [8.08, 2.36, 7.764], [5.447, 6.175, 10.104], [8.654, 4.782, 12.629], [1.458, 5.804, 11.608], [10.437, 7.407, 7.522], [6.927, 1.056, 12.485], [5.292, 5.45, 5.991], [2.692, 6.386, 6.342], [2.594, 0.817, 9.494], [8.342, 5.941, 8.95], [5.589, 6.552, 11.664], [9.733, 5.516, 9.7], [0.071, 2.704, 6.683], [8.96, 0.892, 5.706], [1.668, 4.294, 9.605], [0.72, 9.296, 11.22], [1.749, 8.471, 12.297], [10.358, 8.307, 15.94], [9.948, 10.167, 6.174], [8.339, 5.241, 7.51], [8.464, 3.611, 5.492], [7.653, 1.436, 9.091], [0.133, 6.893, 15.251], [6.806, 8.828, 12.594], [5.087, 2.945, 12.036], [4.161, 2.634, 6.676], [5.199, 0.071, 7.825], [8.218, 5.172, 5.891], [0.951, 0.298, 6.171], [2.693, 2.35, 6.004], [10.4, 7.28, 5.892], [2.547, 5.174, 7.435], [3.906, 0.121, 8.803], [10.446, 8.494, 9.929], [8.208, 7.57, 8.791], [5.4, 6.366, 7.358], [3.919, 6.022, 5.307], [6.625, 0.3, 8.532], [1.715, 1.569, 8.333], [3.107, 1.974, 10.501], [4.995, 1.237, 6.699], [9.597, 8.398, 8.522], [3.162, 4.442, 8.762], [3.12, 7.67, 7.236], [1.366, 6.71, 5.49], [6.749, 7.171, 12.629], [9.436, 3.978, 17.651], [1.863, 9.765, 23.688], [1.864, 6.268, 23.693], [1.425, 5.152, 17.178], [1.771, 4.68, 19.162], [1.861, 2.765, 23.689], [3.878, 7.668, 19.679], [8.287, 6.471, 19.546], [3.748, 1.311, 19.005], [0.194, 5.828, 19.863], [8.138, 6.003, 16.603], [5.588, 2.504, 20.05], [5.21, 10.266, 19.778], [4.268, 4.518, 21.679], [8.7, 0.707, 10.015], [9.517, 4.523, 21.678], [3.014, 8.016, 23.264], [5.543, 6.3, 20.005], [2.37, 8.591, 18.976], [9.521, 8.015, 21.679], [3.139, 7.573, 16.151], [3.01, 1.016, 23.261], [6.788, 1.018, 21.876], [9.028, 4.515, 19.583], [0.428, 9.766, 22.159], [5.678, 6.267, 22.163], [1.469, 9.791, 17.776], [9.284, 8.285, 19.44], [9.514, 1.022, 21.676], [1.543, 4.518, 21.874], [9.554, 9.77, 23.627], [9.552, 2.77, 23.629], [3.091, 3.126, 19.659], [9.556, 6.267, 23.635], [0.306, 3.074, 19.967], [4.653, 2.295, 17.507], [3.383, 5.518, 16.2], [4.857, 4.366, 19.553], [6.792, 4.519, 21.873], [2.87, 6.047, 20.1], [4.027, 3.801, 15.401], [4.113, 9.119, 14.381], [4.264, 1.017, 21.679], [7.115, 6.267, 23.692], [4.305, 9.768, 23.637], [10.43, 8.219, 17.615], [6.887, 0.886, 19.598], [8.259, 1.018, 23.261], [6.342, 9.56, 15.634], [4.305, 6.265, 23.632], [8.264, 8.017, 23.263], [1.548, 8.017, 21.873], [3.01, 4.515, 23.263], [7.112, 2.769, 23.69], [6.795, 8.016, 21.875], [5.674, 2.768, 22.163], [7.114, 9.766, 23.689], [10.102, 1.131, 19.49], [5.133, 7.979, 18.082], [5.676, 9.766, 22.164], [3.428, 10.365, 17.324], [0.266, 9.707, 20.008], [0.425, 2.768, 22.16], [2.746, 6.09, 14.166], [8.262, 4.518, 23.262], [1.539, 1.017, 21.872], [10.158, 5.077, 16.034], [0.427, 6.268, 22.163], [5.46, 5.957, 16.504], [6.759, 6.586, 18.094], [4.27, 8.023, 21.682], [4.302, 2.767, 23.631], [5.547, 10.412, 13.596], [8.358, 2.4, 19.53], [9.056, 9.072, 15.401], [8.299, 10.055, 19.876], [4.048, 0.567, 12.469], [3.719, 4.979, 18.084], [0.722, 4.109, 14.735], [1.205, 9.227, 15.623], [7.622, 3.009, 17.553], [9.841, 0.335, 17.642], [1.77, 4.626, 13.175], [8.006, 9.978, 16.766], [4.564, 8.984, 16.401], [1.696, 1.022, 18.799], [5.076, 1.321, 14.992], [7.117, 1.037, 17.597], [6.814, 4.505, 18.673], [8.329, 10.286, 11.666], [7.53, 3.684, 12.296], [6.294, 6.695, 14.101], [2.356, 8.119, 14.136], [6.875, 5.243, 15.245]]}, "structure_after_r2SCAN": {"cell_angstrom": [10.5, 10.5, 29.0], "elements": "O Si O Si O O O Si Si Si Si O O O O O O O Si O O O O O O O O Si Si O O O Si Si Si Si O O O O O Si O Si Si O O Si O O O Si Si Si O O Si O O O O O O O O O O Si Si O O Si O O O O Hf O Hf O Hf O O O O O O O Hf O O O O Hf O Hf Hf Hf Hf Hf O O O O O O O O Hf Hf O O O O O O O O Hf Hf O O Hf O Hf O O Hf O Hf O Hf O O Hf O Hf O Hf Hf O Hf O O Sn O O O O O O O Mg O Sn Sn Sn O O O O Mg O O Sn Sn", "tags": "1110001101110111100011001101110100101100111100011110000000010000010000011221121111111212211212212211222212111121112221121222222221121121221211221111111111111111111111", "positions_angstrom": [[8.268, 6.352, 12.038], [3.802, 1.977, 11.885], [6.855, 2.47, 10.051], [8.991, 2.382, 6.411], [5.299, 9.043, 7.31], [9.316, 6.219, 5.325], [8.031, 8.471, 17.566], [5.202, 2.673, 15.552], [4.609, 7.704, 7.893], [0.491, 4.912, 10.474], [6.666, 2.545, 11.636], [10.222, 9.9, 12.163], [9.418, 9.768, 7.672], [6.756, 3.347, 15.44], [6.916, 5.555, 9.658], [9.974, 4.134, 11.586], [4.222, 5.132, 9.784], [3.86, 3.095, 8.198], [1.38, 1.75, 6.77], [6.755, 5.609, 5.317], [2.729, 2.704, 12.866], [4.888, 7.577, 9.468], [10.026, 8.776, 5.324], [5.055, 3.831, 6.058], [8.91, 4.825, 14.04], [1.755, 10.27, 10.307], [8.08, 2.36, 7.764], [5.455, 6.168, 10.076], [8.725, 4.798, 12.39], [1.383, 5.692, 11.611], [10.437, 7.407, 7.522], [7.099, 1.131, 12.412], [5.292, 5.45, 5.991], [2.692, 6.386, 6.342], [2.603, 0.826, 9.46], [8.342, 5.941, 8.95], [5.654, 6.575, 11.63], [9.79, 5.589, 9.616], [0.071, 2.704, 6.683], [8.96, 0.892, 5.706], [1.683, 4.246, 9.578], [0.769, 9.29, 11.156], [1.843, 8.372, 12.082], [10.609, 8.369, 15.516], [9.948, 10.167, 6.174], [8.339, 5.241, 7.51], [8.464, 3.611, 5.492], [7.678, 1.427, 9.058], [0.481, 6.962, 14.838], [6.978, 8.887, 12.324], [5.13, 2.917, 11.969], [4.161, 2.634, 6.676], [5.199, 0.071, 7.825], [8.218, 5.172, 5.891], [0.951, 0.298, 6.171], [2.693, 2.35, 6.004], [10.4, 7.28, 5.892], [2.547, 5.174, 7.435], [3.906, 0.121, 8.803], [10.432, 8.51, 9.924], [8.208, 7.57, 8.791], [5.4, 6.366, 7.358], [3.919, 6.022, 5.307], [6.625, 0.3, 8.532], [1.715, 1.569, 8.333], [3.11, 2.005, 10.443], [4.995, 1.237, 6.699], [9.597, 8.398, 8.522], [3.162, 4.442, 8.762], [3.12, 7.67, 7.236], [1.366, 6.71, 5.49], [6.903, 7.24, 12.436], [9.663, 3.998, 17.217], [2.096, 9.766, 23.201], [2.097, 6.268, 23.205], [1.681, 5.168, 16.835], [1.966, 4.759, 18.863], [2.094, 2.766, 23.201], [4.009, 7.456, 19.197], [8.446, 6.518, 19.154], [3.986, 1.32, 18.605], [0.309, 5.883, 19.378], [8.368, 6.076, 16.244], [5.848, 2.5, 19.614], [5.461, 10.343, 19.271], [4.501, 4.519, 21.192], [8.764, 0.722, 9.95], [9.75, 4.524, 21.19], [3.246, 8.017, 22.777], [5.764, 6.242, 19.557], [2.696, 8.664, 18.534], [9.754, 8.016, 21.192], [3.316, 7.613, 15.844], [3.243, 1.017, 22.774], [7.021, 1.019, 21.388], [9.188, 4.54, 19.128], [0.66, 9.766, 21.672], [5.911, 6.268, 21.676], [1.705, 9.829, 17.38], [9.523, 8.28, 18.994], [9.747, 1.023, 21.189], [1.776, 4.519, 21.387], [9.787, 9.77, 23.14], [9.785, 2.771, 23.141], [3.363, 3.219, 19.124], [9.788, 6.268, 23.147], [0.549, 3.103, 19.514], [4.965, 2.492, 17.201], [3.587, 5.574, 15.924], [5.177, 4.313, 18.984], [7.025, 4.52, 21.386], [2.78, 6.179, 19.988], [4.152, 3.834, 15.118], [4.306, 9.072, 14.056], [4.497, 1.018, 21.191], [7.348, 6.268, 23.204], [4.538, 9.769, 23.149], [10.669, 8.242, 17.185], [7.157, 0.892, 19.121], [8.492, 1.019, 22.773], [6.545, 9.627, 15.242], [4.538, 6.266, 23.145], [8.497, 8.017, 22.776], [1.78, 8.018, 21.385], [3.243, 4.516, 22.775], [7.344, 2.77, 23.202], [7.028, 8.017, 21.387], [5.907, 2.769, 21.675], [7.346, 9.767, 23.202], [10.35, 1.165, 19.021], [5.386, 8.012, 17.659], [5.908, 9.767, 21.676], [3.677, 10.487, 16.922], [0.515, 9.712, 19.505], [0.658, 2.769, 21.672], [3.053, 6.051, 13.882], [8.495, 4.519, 22.775], [1.772, 1.018, 21.385], [10.399, 5.15, 15.687], [0.66, 6.269, 21.676], [5.662, 5.828, 16.235], [6.998, 6.672, 17.695], [4.503, 8.024, 21.194], [4.534, 2.768, 23.144], [5.733, 10.394, 13.346], [8.602, 2.408, 19.062], [9.271, 9.051, 14.965], [8.546, 10.06, 19.438], [4.246, 0.458, 12.176], [3.864, 5.509, 17.959], [0.883, 4.089, 14.446], [1.43, 9.326, 15.25], [7.9, 2.994, 17.055], [10.072, 0.379, 17.184], [2.099, 4.513, 13.001], [8.258, 10.011, 16.307], [4.767, 9.044, 16.054], [1.939, 1.052, 18.41], [5.159, 1.331, 14.716], [7.362, 1.061, 17.12], [7.122, 4.492, 18.221], [8.482, 10.311, 11.587], [7.453, 3.816, 12.278], [6.56, 6.876, 13.971], [2.537, 8.066, 13.862], [7.092, 5.272, 14.911]]}, "run_times": ["melt and quench of 2 cells with the learned potential PET-MAD, 64 runs (166 atoms): 2,126 to 6,181 s each on 4 vCPUs (AMD EPYC, Intel Xeon).", "r²SCAN relaxation, 127 runs (166 atoms): 137 to 1,280 s each on 16 vCPUs (AMD EPYC, Intel Xeon).", "HSE06 single point, 4 runs (166 atoms): 487 to 764 s each on 16 vCPUs (AMD EPYC, Intel Xeon)."]}